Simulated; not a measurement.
{"formula": "Ba3MgIr2O9", "space_group": "P6_3/mmc", "property": "Mössbauer parameters", "of": {"nucleus": "193Ir"}, "method": {"name": "r²SCAN", "program": "dft", "known_error": "These runs use the DFT code's usual PAW data, as the ground state did."}, "notes": ["The hyperfine field rests on the calculated magnetic order, leaves out its orbital and dipolar parts, which can be as large, and isn't given as a value. It has hardly been tested at this nucleus, and may be several times off.", "Spin–orbit coupling is left out, which can move the gradients at and beside Ir. In our tests it moved some heavy elements' by next to nothing, and Bi's in Bi₂Se₃ by over half.", "The gradients are those of the magnetic state, whose order, uneven filling of the orbitals or slight distortion can give a site a gradient or an asymmetry that the structure's symmetry forbids.", "The gradient at Ir depends on how its open d shell is filled, which spin–orbit coupling, left out here, can change. In our tests on four salts of Fe with nearly degenerate d orbitals, the splittings were mostly 1.6 to 3 times too large.", "The remaining notes are on the crystal's structure and ground state.", "Without a U, r²SCAN can turn an insulating oxide or halide with moments into a metal.", "The magnetic orders were compared without spin–orbit coupling, which is strong on Ir, and can change which is lowest.", "r²SCAN can give a metal moments that are too large, or that the real one lacks, and can choose the wrong order."], "caution": "The crystal's structure or ground state is in some doubt; see the notes after the results.", "values": {"sites": {"Ir": {"isomer_shift_mm_per_s": -0.04, "quadrupole_splitting_mm_per_s": 3.12, "Vzz_1e21_V_per_m2": 20.2, "asymmetry": 0.04, "Vzz_axis": "along c", "contact_hyperfine_field_T": null}}}, "structure": {"cell": {"a": 5.759, "c": 14.18}, "sites": [["Ba", "2b", 0, 0, 0.25], ["Ba", "4f", "1/3", "2/3", 0.0849], ["Mg", "2a", 0, 0, 0], ["Ir", "4f", "1/3", "2/3", 0.6602], ["O", "6h", 0.5099, 0.0198, 0.25], ["O", "12k", 0.1728, 0.3456, 0.5832]], "relaxed_in": "r²SCAN", "starting_structure": "a calculated one from the Materials Project"}, "ground_state": {"method": "r²SCAN", "program": "dft", "energy_above_hull_meV_per_atom": 6, "magnetic_order": "antiferromagnetic"}, "notes_on_the_results": {"notes": ["The parameters are for atoms at rest. Velocities are for the γ ray of 73 keV. The splitting has the sign of eQVzz, for the ground level's tabulated quadrupole moment Q of +751 mb (Stone, IAEA, INDC(NDS)-0833, 2021).", "At Ir the calculation gives a contact hyperfine field of size 23.1 T.", "By Löwdin's projections in the DFT code, Ir's d orbitals hold 6.85 electrons, and dxy + dx²−y² − (dxz + dyz)/2 − dz² is +0.26, with z along the axis of Vzz. These counts move charge from anions to cations, so they compare only between sites with like neighbours, and to about 0.03 electron. A positive imbalance makes Vzz more positive, but uneven p orbitals, which aren't counted, often outweigh it.", "The isomer shift is against Ir metal, from the density at the nucleus by a straight line that is fitted to the measured shifts of 7 sites. So few sites make the known error itself unsure, and five of them are complex ions, which we calculated in salts of our own choice.", "The remaining notes are on the crystal's structure and ground state.", "By the formula's charges, its Ir has four 5d electrons, and in an octahedron spin–orbit coupling usually leaves such an ion with no moment (J = 0). So the real crystal may well have no moments on Ir, and no order of them. In our tests K₂OsBr₆ and Ba₂YIrO₆ kept their moments even with the coupling, though both are really non-magnetic (Warzanowski et al., doi:10.1103/PhysRevB.108.125120, 2023; and Hammerath et al., arXiv:1707.06027, 2017)."]}, "run_times": {"this_property": ["r²SCAN single point with electric field gradients (60 atoms, 126 k-points, spin-polarised): 2.8 min on 16 vCPUs (Intel Xeon).", "r²SCAN single point with electric field gradients on a coarser k-mesh as a check (60 atoms, 60 k-points, spin-polarised): 3.6 min on 16 vCPUs (Intel Xeon).", "r²SCAN single point (60 atoms, 200 k-points, spin-polarised): 9.5 min on 16 vCPUs (AMD EPYC).", "Together these used 4.2 vCPU-hours."]}}